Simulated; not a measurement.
{"formula": "SrS", "space_group": "Fm-3m", "property": "point defect", "of": {"defect": "S vacancy"}, "method": {"name": "DD-RSH-CAM supercell at one k-point, with the atoms held where r²SCAN+rVV10 left them after a search in PBEsol, and corrected for its size", "program": "VASP 6.6.1, with our DFT code for the band gap and the permittivities, and pydefect 0.10.1 for the correction", "known_error": "Seven anion vacancies' levels were 0.2 eV from measured ones on average."}, "notes": ["Charges from +2 to 0 were calculated, in a supercell of 54 atoms whose images lie 12.8 Å apart. There, at one mean-value k-point, away from Γ, VASP relaxed six defect structures with PBEsol, and then, with r²SCAN+rVV10, the best at each charge that the defect held. A relaxation stops, often at its first step in the second functional, once it is predicted to gain under 4 meV more in the first or 8 meV in the second, and that gain is counted. One that runs out of steps may have up to 50 meV left. The size correction (after Kumagai and Oba) uses a static permittivity of 10.2.", "The remaining notes are on the crystal's structure and ground state.", "The gap in r²SCAN+rVV10 is typically 20 to 30% too narrow, by our tests."], "caution": "Some of these results are doubtful; see the notes after them.", "structure": {"cell": {"a": 6.016}, "sites": [["Sr", "4a", 0, 0, 0], ["S", "4b", 0.5, 0.5, 0.5]], "relaxed_in": "r²SCAN+rVV10", "starting_structure": "a measured one from the Crystallography Open Database"}, "values": {"host_band_gap_eV": 4.27, "stable_charges": [2, 1, 0], "further_charges_may_be_stable": true, "transition_levels": [{"charges": "+2/+1", "above_valence_band_eV": 2.11, "below_conduction_band_eV": 2.16}, {"charges": "+1/0", "above_valence_band_eV": 3.38, "below_conduction_band_eV": 0.89}]}, "ground_state": {"method": "r²SCAN+rVV10", "program": "our DFT code", "energy_above_hull_meV_per_atom": 0, "magnetic_order": "none"}, "notes_on_the_results": {"notes": ["VASP then ran DD-RSH-CAM on three of the defect's structures and on the perfect cell, with the atoms held. Those are the states that were stable in r²SCAN or might become so, and the hybrid hasn't tested any other charge. The valence-band top is the perfect cell's highest level, moved by r²SCAN's step from its k-point to the true top, and the gap of 4.3 eV is DD-RSH-CAM's by our DFT code. DD-RSH-CAM's share of exact exchange falls from 100% at short range to 23% at long range, which is the inverse of the crystal's electronic permittivity, and is half way between at 0.4 Å.", "As the Fermi level rises through the gap, the defect's charge goes from +2 to +1, then 0. (+2/+1) lies 2.11 eV above the valence-band top and 2.16 eV below the conduction-band bottom. (+1/0) lies 3.38 eV above the valence-band top and 0.89 eV below the conduction-band bottom. No negative state was found to be stable in the gap.", "Counting from the valence-band top, the study from r²SCAN+rVV10's energies, in HSE06's gap of 3.4 eV, has (+2/+1) at 1.50 eV; (+1/0) at 2.88 eV. That puts (+2/+1) 1.95 eV and (+1/0) 0.56 eV below HSE06's conduction-band bottom.", "At a charge of +2, its 6 nearest Sr (at first 3.01 Å away) move about 0.2 Å outwards. At a charge of +1, with one unpaired electron and 66% of the atoms' spin on six Sr, its 6 nearest Sr (at first 3.01 Å away) move about 0.1 Å outwards. At a charge of 0, its 6 nearest Sr (at first 3.01 Å away) move by under 0.05 Å on average.", "No run was made at a negative charge, since the search stops where PBEsol shows no level of the defect's own for more electrons, so such a state isn't ruled out."]}, "run_times": {"this_property": ["Our DFT code, r²SCAN DFPT permittivity and Born charges with their ground state (2 atoms, 6×6×6 k-mesh, further k-points of its own for the field's response): 5 s on 4 vCPUs (AMD EPYC).", "Our DFT code, RPA@r²SCAN dielectric matrix at one q-point with its ground state (2 atoms, 2×2×2 k-mesh, 489 empty bands, 150 eV screening cutoff): 3 s on 4 vCPUs (AMD EPYC).", "Our DFT code, DD-RSH-CAM single point (2 atoms, 6×6×6 k-mesh): 5 s on 16 vCPUs (AMD EPYC).", "Our DFT code, r²SCAN single point, 2 runs (2 atoms): 4 s (9×9×9 k-mesh) and 6 s (6×6×6 k-mesh) on 4 vCPUs (AMD EPYC).", "Our DFT code, r²SCAN single point with band energies, 3 runs (2 atoms): from 4 s (6×6×6 k-mesh, bands at 46 k-points) to 4 s (7×7×7 k-mesh, bands at 4 k-points) on 4 vCPUs (AMD EPYC), summing to 12 s.", "Our DFT code, HSE06 single point (2 atoms, 6×6×6 k-mesh): 4 s on 16 vCPUs (AMD EPYC).", "Our DFT code, r²SCAN DFPT Γ-point phonons, permittivity and Born charges with their ground state (2 atoms, 6×6×6 k-mesh, further k-points of its own for the field's response): 7 s on 4 vCPUs (AMD EPYC).", "pydefect, finite-size charge corrections, 8 runs: 2 to 3 s each on 4 vCPUs (AMD EPYC), summing to 19 s.", "Its runs, timed or not, include those on the perfect crystal, and the semilocal search for the defect's structures."]}}